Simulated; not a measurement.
{"formula": "LaTa2O5N", "space_group": "P2_1", "property": "orbital make-up of the electronic states", "method": {"name": "r²SCAN, with Löwdin's projections of the states", "program": "our DFT code", "known_error": "In our tests on 61 crystals, our DFT code and VASP agreed within 0.05 eV on a centre and 1 point on a share nine times in ten, but another choice of orbitals often changes a share by 10 to 60% of itself, and typically moves a centre by 0.1 eV, or by 0.3 for an early metal's d and 0.7 for a metal's p."}, "notes": ["Our DFT code projects the states on free atoms' orbitals, made orthogonal by Löwdin's method, and our own script averages over energy, so counts and shares are approximate.", "A shell's centre is the mean energy of the middle 80% of its filled states, over all its element's atoms, and its marks are the means around their 10% and 90% points. Its count includes its share of the bonds, so a formally empty shell has one too.", "What a shell has below the lowest energy that is counted, as in the 2s bands of N, O and F, is left out, so its count can be short.", "Energies are from the valence-band top, and states are counted down to −12 eV. A shell may have gaps between its marks, so its centre is a mean and needn't be a level. Weight in a distant band can pull a mark far out, and the centre too.", "The shares of the highest filled and the lowest empty state are means over any states that are degenerate with them. Those within 0.3 eV can differ, since a flatter band nearby can outweigh that state.", "The rest of the states lies in shells that aren't named, such as most elements' outer s, or in no orbital, as between the atoms. Most metals' empty p shells aren't projected on, so their neighbours' counts and shares take in part of that weight.", "The d shell of La is wide enough to take in part of the neighbours' states, so its weight in the filled states can be too high.", "The f shell of La is empty in the free atom, so its count is mixed in from other states, and its weight in the filled states depends much on the projection.", "r²SCAN puts the empty f levels of La too low, so their share of the lowest empty states can be too high.", "These states are calculated without spin–orbit coupling, which would split Ta 5d.", "The remaining notes are on the crystal's structure and ground state.", "The gap in r²SCAN is typically 20 to 30% too narrow, by our tests."], "values": {"filled_shells": {"La 5d": {"electrons_per_atom": 1.1, "centre_eV": -3.43, "lower_mark_eV": -5.3, "upper_mark_eV": -1.2}, "La 4f": {"electrons_per_atom": 0.2, "centre_eV": -2.36, "lower_mark_eV": -4.5, "upper_mark_eV": -0.6}, "Ta 5d": {"electrons_per_atom": 2.4, "centre_eV": -3.99, "lower_mark_eV": -5.5, "upper_mark_eV": -1.4}, "O 2p": {"electrons_per_atom": 4.9, "centre_eV": -3.17, "lower_mark_eV": -5.3, "upper_mark_eV": -1.3}, "N 2p": {"electrons_per_atom": 4.1, "centre_eV": -1.52, "lower_mark_eV": -4.1, "upper_mark_eV": -0.2}}, "shares_within_0.3_eV_of_the_valence_band_top_percent": {"N 2p": 59, "O 2p": 23, "Ta 5d": 11, "La 5d": 3, "La 4f": 1, "the rest": 3}, "shares_within_0.3_eV_of_the_conduction_band_bottom_percent": {"Ta 5d": 83, "O 2p": 7, "La 4f": 4, "La 5d": 3, "N 2p": 1, "the rest": 2}, "shares_of_the_highest_filled_state_percent": {"N 2p": 61, "O 2p": 23, "Ta 5d": 9, "La 5d": 2, "La 4f": 2, "the rest": 3}, "shares_of_the_lowest_empty_state_percent": {"Ta 5d": 87, "O 2p": 5, "La 4f": 4, "La 5d": 2, "N 2p": 1, "the rest": 1}}, "structure": {"cell": {"a": 5.508, "b": 11.182, "c": 7.665, "beta": 90.1}, "sites": [["La", "2a", 0.2038, 0, -0.0008], ["La", "2a", 0.2912, 0.9258, 0.5009], ["Ta", "2a", 0.2072, 0.3189, 0.2525], ["Ta", "2a", 0.2222, 0.3249, 0.747], ["Ta", "2a", 0.2864, 0.6178, 0.7436], ["Ta", "2a", 0.2912, 0.61, 0.253], ["O", "2a", 0.0248, 0.496, 0.2853], ["O", "2a", 0.0307, 0.4921, 0.7165], ["O", "2a", 0.1059, 0.3474, 0.9994], ["O", "2a", 0.1199, 0.7556, 0.2987], ["O", "2a", 0.2089, 0.6099, 0.0012], ["O", "2a", 0.3789, 0.1739, 0.1916], ["O", "2a", 0.3818, 0.1762, 0.809], ["O", "2a", 0.3998, 0.5907, 0.4989], ["O", "2a", 0.4749, 0.4468, 0.2139], ["O", "2a", 0.4885, 0.4375, 0.788], ["N", "2a", 0.1245, 0.7603, 0.6997], ["N", "2a", 0.2979, 0.3216, 0.5008]], "relaxed_in": "r²SCAN", "starting_structure": "a calculated one from the Materials Project"}, "ground_state": {"method": "r²SCAN", "program": "our DFT code", "energy_above_hull_meV_per_atom": 26, "magnetic_order": "none"}, "run_times": {"this_property": ["Our DFT code, r²SCAN single point with density of states (36 atoms, 60 k-points, 400-point k-mesh for the density of states): 3.2 min on 16 vCPUs (AMD EPYC)."]}}